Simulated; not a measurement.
{"formula": "Ru3Al2Si3", "space_group": "P-1", "property": "point defect", "of": {"defect": "B on Si's site", "site": ["Si", "2i", 0.2657, 0.0253, 0.5227]}, "method": {"name": "HSE06 supercell at one k-point, with the atoms held where r²SCAN left them after a search in PBEsol, and corrected for its size", "program": "VASP 6.6.1, with our DFT code for the band gap and the permittivities, and pydefect 0.10.1 for the correction"}, "notes": ["This method can miss carriers that trap themselves on low-spin Co in its oxides, so it may miss one on Ru here, and a shallow level may in truth be deep.", "Only the nearest neighbours are listed, so longer bonds may be left out.", "A shallow level's depth isn't the hybrid's own, since the model takes its mass and permittivity from the study in r²SCAN.", "The remaining notes are on the crystal's structure and ground state.", "In an intermetallic compound, boride, carbide or silicide of a transition metal, the gap in r²SCAN can be too wide as well as too narrow."], "caution": "Some of these results are doubtful; see the notes after them.", "values": {"host_band_gap_eV": 0.6, "stable_charges": [0, -1], "transition_levels": [{"charges": "0/-1", "above_valence_band_eV": 0.0, "below_conduction_band_eV": 0.6, "kind": "shallow acceptor"}]}, "structure": {"cell": {"a": 4.756, "b": 6.635, "c": 7.817, "alpha": 102.7, "beta": 106.35, "gamma": 100.59}, "sites": [["Ru", "2i", 0.0399, 0.2886, 0.4217], ["Ru", "2i", 0.1372, 0.32, 0.0571], ["Ru", "2i", 0.3683, 0.0269, 0.2343], ["Al", "2i", 0.048, 0.643, 0.2681], ["Al", "2i", 0.4219, 0.6749, 0.0592], ["Si", "2i", 0.1891, 0.9771, 0.8884], ["Si", "2i", 0.2657, 0.0253, 0.5227], ["Si", "2i", 0.4589, 0.5848, 0.6484]], "relaxed_in": "r²SCAN", "starting_structure": "a guess, made by putting other elements into another crystal's structure, and relaxing or resizing it with learned potentials"}, "ground_state": {"method": "r²SCAN", "program": "our DFT code", "energy_above_hull_meV_per_atom": 0, "magnetic_order": "none"}, "notes_on_the_results": {"notes": ["Charges from +1 to −1 were calculated, in a supercell of 80 atoms whose images lie 10.5 Å apart. There, at one mean-value k-point, away from Γ, VASP relaxed ten defect structures with PBEsol, and then, with r²SCAN, the best at each charge that the defect held. A relaxation stops, often at its first step in the second functional, once it is predicted to gain under 4 meV more in the first or 8 meV in the second, and that gain is counted. One that runs out of steps may have up to 50 meV left. The size correction (after Kumagai and Oba) uses a static permittivity of 35 to 43 by axis, from our DFT code's perturbation theory with r²SCAN. That functional gives this crystal a direct gap of only 0.19 eV, so the permittivity is a rough one, from a coarse k-mesh that avoids the points of high symmetry. Of three sites it is on the one that is lowest at a charge of −1, by 0.60 and 0.84 eV in PBEsol. Its other charges were started only there, and on another site its levels may differ.", "VASP then ran HSE06 on two of the defect's structures and on the perfect cell, with the atoms held. Those are the states that were stable in r²SCAN or might become so, and the hybrid hasn't tested any other charge. The valence-band top is the perfect cell's highest level, moved by r²SCAN's step from its k-point to the true top, and the gap of 0.6 eV is HSE06's by our DFT code.", "As the Fermi level rises through the gap, the defect's charge goes from 0 to −1. (0/−1) is shallow: no deeper state of its hole was found, and a hydrogen-like model with a calculated band mass of 0.22 free-electron masses binds it by under 0.01 eV. No positive state was found to be stable in the gap.", "Counting from the valence-band top, the study from r²SCAN's energies, in the same gap, has (0/−1) shallow, under 0.01 eV from the valence-band top by a hydrogen-like model.", "At a charge of −1, it has 2 Si at 2.25 Å, 4 Ru at 2.27 to 2.49 Å and 1 Al at 2.47 Å, where Si had 4 Ru at 2.33 to 2.51 Å, 2 Si at 2.41 Å and 1 Al at 2.67 Å.", "In HSE06 some of the charge is in a band at a charge of 0, so that state is left out.", "These further numbers aren't settled. A state at a charge of 0 isn't counted, since some of the charge is in a band. If it is counted, then by HSE06's own states, at 0 and −1, (0/−1) lies 0.27 eV inside the valence band. The energy of so spread a hole depends on the cell. At its one k-point, the perfect crystal's highest filled level lies 0.45 eV below the valence-band top, and the hole gains up to 0.12 eV by exchange with itself."], "on_the_method": {"known_error": "Only two deep acceptors' levels were checked, which were 0.06 and 0.13 eV deeper than measured."}}, "run_times": {"this_property": ["Our DFT code, r²SCAN single point (16 atoms, 45 k-points): 10 s on 4 vCPUs (AMD EPYC).", "Our DFT code, HSE06 single point with band energies, 2 runs (16 atoms, 72 k-points): 4.1 min (bands at 5 k-points) and 4.9 min (bands at 7 k-points) on 16 vCPUs (AMD EPYC).", "Our DFT code, r²SCAN single point with band energies (16 atoms, 96 k-points, bands at 4 k-points): 7 s on 16 vCPUs (AMD EPYC).", "Our DFT code, r²SCAN DFPT permittivity and Born charges with their ground state (16 atoms, 45 k-points): 2.4 min on 16 vCPUs (AMD EPYC).", "Our DFT code, r²SCAN DFPT Γ-point phonons with their ground state (16 atoms, 45 k-points): 44 s on 16 vCPUs (AMD EPYC).", "pydefect, finite-size charge corrections, 10 runs: 2 to 3 s each on 4 vCPUs (AMD EPYC), summing to 29 s.", "Its runs, timed or not, include those on the perfect crystal, and the semilocal search for the defect's structures."]}}